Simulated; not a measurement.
{"formula": "FeCo2Ga4", "space_group": "I4/mmm", "property": "magnetic ground state among collinear orders", "method": {"name": "r²SCAN", "program": "dft", "known_error": "On metals of V to Ni other than oxides and halides in our tests, it told rightly whether a magnet has a net moment or is an antiferromagnet in 82 of 96, made strong magnets' net moments 14% too large on average, and gave moments to 13 of 22 that have no magnetic order. Its competing phases and elements may have used one too. Put on one zero, their energies agreed within 0.13 meV per atom in nine of ten, but about one magnetic run in fifty ended in another state."}, "notes": ["The moments are spins alone, and a site's is that within a sphere whose radius is about 0.4 of its atom's shortest bond.", "Moments that are too large can reverse the polarisation's sign, as they do in iron.", "r²SCAN puts the magnetic metals Cr, Fe and Co too low in energy beside many of their compounds, so one that has been made can seem unstable, most of all where that element is among its competing phases.", "In our tests r²SCAN made most magnetic metals' net moments too large, a few by over half. A weak moment can be several times too large, and even a large one may not be real."], "caution": "Some of these results are doubtful; see the notes after them.", "structure": {"cell": {"a": 5.677, "c": 5.766}, "sites": [["Fe", "2a", 0, 0, 0], ["Co", "4c", 0, 0.5, 0], ["Ga", "8f", 0.25, 0.25, 0.25]], "relaxed_in": "r²SCAN", "starting_structure": "a calculated one from the Alexandria database"}, "values": {"magnetic_order": "ferrimagnetic", "kind_of_order_is_decided_in_this_method": true, "net_moment_μB_per_formula_unit": 0.23, "magnetisation_T": 0.028, "site_moments_μB": {"Fe": -1.96, "Co": 1.09}, "spin_polarisation_at_fermi_level_percent": -64, "list_of_orders": [{"order": "the ground state's order (spins opposed in all of the Co–Fe pairs at 2.84 Å, none of the Co–Co pairs at 2.88 Å and none at 4.01 Å)", "energy_meV_per_magnetic_atom": 0}, {"order": "spins opposed in half of the Co–Fe pairs at 2.84 Å, none of the Co–Co pairs at 2.88 Å and half at 4.01 Å (0.6 μB on Co)", "energy_meV_per_magnetic_atom": 96}, {"order": "spins opposed in half of the Co–Fe pairs at 2.84 Å, none of the Co–Co pairs at 2.88 Å and all at 4.01 Å (0.8 μB on Co)", "energy_meV_per_magnetic_atom": 100}]}, "ground_state": {"method": "r²SCAN", "program": "dft", "energy_above_hull_meV_per_atom": 78}, "notes_on_the_results": {"notes": ["By their coarse meshes of k-points, the list's energies can be several meV off.", "The polarisation is averaged over about 0.1 eV, and is negative since it favours the minority spin.", "Spins are opposed in all of the Co–Fe pairs at 2.84 Å and in none of the Co–Co pairs at 2.88 Å.", "This is the lowest state found from 14 collinear starts. The list's distances and energies, per Fe or Co atom, are from rougher runs with fewer k-points, on the structure relaxed from parallel spins. Some spins of a parallel start turned over by themselves, so there is no relaxed parallel state to compare with. The list leaves out further states, from +113 up."]}}